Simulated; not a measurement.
{"formula": "LiCuZn6", "space_group": "Pmm2", "property": "electric field gradients and quadrupole couplings", "method": {"name": "r²SCAN", "program": "dft", "known_error": "In our tests on 74 crystals, 83 quadrupole couplings of various elements lay typically 10% from the measured ones, and within 25% four times in five, though small ones can be far off."}, "notes": ["The gradients are for atoms at rest. Vzz is the tensor's principal value of largest size. A coupling is the size of eQVzz/h, for the isotope's tabulated quadrupole moment Q (Stone, IAEA, INDC(NDS)-0833, 2021). A site's number counts its element's sites in the structure's order.", "At Li, Zn1, Zn2, Zn3 and Zn4, a coarser mesh of k-points may change the gradient by up to a quarter, or by 0.04 × 10²¹ V/m² where it is small."], "caution": "Some of these results are doubtful; see the notes after them.", "structure": {"cell": {"a": 4.254, "b": 5.409, "c": 4.667}, "sites": [["Li", "1a", 0, 0, 0], ["Cu", "1d", 0.5, 0.5, 0.323], ["Zn", "1b", 0, 0.5, 0.003], ["Zn", "1c", 0.5, 0, 0.3415], ["Zn", "2g", 0, 0.2549, 0.5005], ["Zn", "2h", 0.5, 0.2531, 0.8377]], "relaxed_in": "r²SCAN", "starting_structure": "a calculated one from the Open Quantum Materials Database"}, "values": {"sites": {"Li": {"Vzz_1e21_V_per_m2": -0.03}, "Cu": {"Vzz_1e21_V_per_m2": 0.7, "asymmetry": 0.45, "Vzz_axis": "along b (towards a neighbouring Zn)", "isotope": "63Cu", "quadrupole_coupling_size_MHz": 3.72, "highest_NQR_line_MHz": 1.92}, "Zn1": {"Vzz_1e21_V_per_m2": 1.07, "asymmetry": 0.68, "isotope": "67Zn", "quadrupole_coupling_size_MHz": 3.15, "highest_NQR_line_MHz": 0.878}, "Zn2": {"Vzz_1e21_V_per_m2": 0.82, "asymmetry": 0.58, "isotope": "67Zn", "quadrupole_coupling_size_MHz": 2.41, "highest_NQR_line_MHz": 0.684}, "Zn3": {"Vzz_1e21_V_per_m2": -0.75, "asymmetry": 0.39, "isotope": "67Zn", "quadrupole_coupling_size_MHz": 2.22, "highest_NQR_line_MHz": 0.647}, "Zn4": {"Vzz_1e21_V_per_m2": 0.69, "asymmetry": 0.43, "isotope": "67Zn", "quadrupole_coupling_size_MHz": 2.02, "highest_NQR_line_MHz": 0.586}}}, "ground_state": {"method": "r²SCAN", "program": "dft", "energy_above_hull_meV_per_atom": 16, "magnetic_order": "none"}, "notes_on_the_results": {"notes": ["By Löwdin's projections, Cu's d orbitals hold 9.82 electrons, and dxy + dx²−y² − (dxz + dyz)/2 − dz² is 0.00, with z along the axis of Vzz. These counts move charge from anions to cations, so they compare only between sites with like neighbours, and to about 0.03 electron. A positive imbalance makes Vzz more positive, but uneven p orbitals, which aren't counted, often outweigh it.", "At Li the asymmetry comes out as 0.59, and 7Li's coupling and highest NQR line as 0.025 and 0.013 MHz. Only Vzz is given as a value, and it shows only that the gradient is near zero, since in a metal so small a one may be mostly the k-mesh's noise."]}, "run_times": {"this_property": ["r²SCAN single point with electric field gradients, 2 runs (8 atoms): 39 s (1,760 k-points) and 68 s (3,640 k-points) on 16 vCPUs (Intel Xeon).", "r²SCAN single point (8 atoms, 864 k-points): 88 s on 4 vCPUs (Intel Xeon).", "Together these used 34 vCPU-minutes."]}}